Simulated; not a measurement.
{"formula": "La3MnN5", "space_group": "I4/mcm", "property": "relaxed structure and formation energy", "method": {"name": "r²SCAN", "program": "dft", "known_error": "On magnetic metals in our tests, it missed measured formation enthalpies by 0.08 eV per atom and volumes by 2% on average. Its competing phases and elements may have used any of our builds. Put on one zero, their energies agreed within 0.13 meV per atom in nine of ten, but about one magnetic run in fifty ended in another state."}, "notes": ["A learned potential took the relaxation's first steps, and DFT finished it. No distortion of lower symmetry was looked for, except any that an order of spins or orbitals brings, so the crystal may be unstable against one.", "The hull is built from a list of measured and predicted phases of these elements, in the same method. Most of those were relaxed by a learned potential and then loosely by DFT, which in a few left the potential's cell as it was.", "In our tests the cohesive energies of 22 transition metals missed by 0.4 eV per atom on average, and a compound carries its elements' errors in proportion.", "The states at the Fermi level are averaged over about 0.1 eV.", "A label such as La1 counts that element's sites, in the structure's order.", "Our list of phases has no other structure of this formula, so none was compared.", "r²SCAN can give a metal moments that are too large, or that the real one lacks, and can choose the wrong order."], "structure": {"cell": {"a": 6.886, "c": 11.136}, "sites": [["La", "4a", 0, 0, 0.25], ["La", "8h", 0.1762, 0.6762, 0], ["Mn", "4b", 0, 0.5, 0.25], ["N", "4c", 0, 0, 0], ["N", "16l", 0.1402, 0.6402, 0.3433]], "relaxed_in": "r²SCAN", "before_relaxation": {"source": "a calculated one from the Alexandria database", "space_group": "I4/mcm", "cell": {"a": 6.886, "c": 11.197}, "sites": [["La", "4a", 0, 0, 0.25], ["La", "8h", 0.176, 0.676, 0], ["Mn", "4b", 0, 0.5, 0.25], ["N", "4c", 0, 0, 0], ["N", "16l", 0.1415, 0.6415, 0.3438]]}}, "values": {"formation_energy_eV_per_atom": -1.245, "energy_above_hull_meV_per_atom": 0, "cohesive_energy_eV_per_atom": 5.57, "band_gap_eV": 0.0, "states_at_fermi_level_per_eV_per_atom": 0.36, "unenhanced_sommerfeld_coefficient_mJ_per_K2_per_mol_of_atoms": 0.84, "density_g_per_cm3": 6.81, "volume_Å3_per_atom": 14.67, "magnetic_order": "ferromagnetic", "kind_of_order_is_decided_in_this_method": true, "net_moment_μB_per_formula_unit": 1.0, "dimensions_of_bonding": 3, "is_polar": false, "nearest_neighbours_Å": {"Mn–N": 1.72, "La–N": 2.5}, "neighbours": {"La1": "10 N (2 at 2.78 and 8 at 2.85 Å), 4 Mn at 3.44 Å and 8 La at 3.77 Å", "La2": "8 N (2 at 2.50, 2 at 2.54 and 4 at 2.80 Å), 2 Mn at 3.27 Å and 9 La (1 at 3.43, 4 at 3.59 and 4 at 3.77 Å)", "Mn": "4 N at 1.72 Å and 8 La (4 at 3.27 and 4 at 3.44 Å) [MnN₄ tetrahedron, angles 105 to 112°]", "N1": "6 La (4 at 2.54 and 2 at 2.78 Å)", "N2": "1 Mn at 1.72 Å and 5 La (1 at 2.50, 2 at 2.80 and 2 at 2.85 Å)"}, "lowest_mixture_of_other_formulas": [{"formula": "La2MnN4", "space_group": "Pnma", "share_of_atoms": 0.778, "formation_energy_eV_per_atom": -1.161, "structure_is_from": "Alexandria"}, {"formula": "LaN", "space_group": "I4mm", "share_of_atoms": 0.222, "formation_energy_eV_per_atom": -1.531, "structure_is_from": "our own calculations"}], "energy_above_that_mixture_meV_per_atom": -2}, "notes_on_the_results": {"notes": ["Through its 10 N, La1 shares faces with 8 La, edges with 4 La and 4 Mn, and corners with 10 La. Through its 8 N, La2 shares faces with 9 La, edges with 2 Mn, and corners with 6 La and 2 Mn. Through its 4 N, Mn shares edges with 8 La, and corners with 4 La.", "The formation energy is relative to double hcp La, antiferromagnetic δ-Mn (lower in r²SCAN than its usual form) and N₂ molecules.", "The LaN in the mixture lies 12 meV per atom below a measured form, which is in space group Fm-3m (COD 1537959).", "The relaxed crystal is itself among the listed phases, one from Alexandria."]}, "run_times": {"relaxation_and_ground_state": ["The learned potential PET-OMat, first guess at the structure, which DFT may not use (18 atoms): 9 s on 4 vCPUs (Intel Xeon).", "r²SCAN single point, 5 runs (18 atoms): from 15 s (32 k-points, spin-polarised) to 20 s (75 k-points, spin-polarised, light settings) on 4 vCPUs (AMD EPYC), summing to 86 s.", "r²SCAN single point, 19 runs (spin-polarised): from 6 s (18 atoms, 6×6×6 k-mesh, light settings) to 65 s (72 atoms, 100 k-points) on 16 vCPUs (AMD EPYC), summing to 7.1 min.", "r²SCAN relaxation, 3 runs (18 atoms, 144 k-points, spin-polarised): from 16 s (6 steps) to 26 s (4 steps) on 16 vCPUs (AMD EPYC), summing to 63 s.", "r²SCAN single point with band energies, 3 runs (18 atoms, 7×7×7 k-mesh, spin-polarised): from 17 s (bands at 6 k-points) to 31 s (bands at 90 k-points) on 16 vCPUs (AMD EPYC), summing to 68 s.", "Together these used 2.6 vCPU-hours."]}}